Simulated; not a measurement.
{"formula": "BaY2Te4", "space_group": "Cmcm", "property": "orbital make-up of the electronic states", "method": {"name": "r²SCAN+rVV10, with Löwdin's projections of the states", "program": "our DFT code", "known_error": "In our tests on 61 crystals, our DFT code and VASP agreed within 0.05 eV on a centre and 1 point on a share nine times in ten, but another choice of orbitals often changes a share by 10 to 60% of itself, and typically moves a centre by 0.1 eV, or by 0.3 for an early metal's d and 0.7 for a metal's p."}, "notes": ["Our DFT code projects the states on free atoms' orbitals, made orthogonal by Löwdin's method, and our own script averages over energy, so counts and shares are approximate.", "A shell's centre is the mean energy of the middle 80% of its filled states, over all its element's atoms, and its marks are the means around their 10% and 90% points. Its count includes its share of the bonds, so a formally empty shell has one too.", "Energies are from the valence-band top, and states are counted down to −17 eV. A shell may have gaps between its marks, so its centre is a mean and needn't be a level. Weight in a distant band can pull a mark far out, and the centre too.", "The shares of the highest filled and the lowest empty state are means over any states that are degenerate with them. Those within 0.3 eV can differ, since a flatter band nearby can outweigh that state.", "The rest of the states lies in shells that aren't named, such as most elements' outer s, or in no orbital, as between the atoms. Most metals' empty p shells aren't projected on, so their neighbours' counts and shares take in part of that weight.", "The empty d shell of Ba is projected on for the shares, and not for the counts.", "The d shells of Ba and Y are wide enough to take in part of the neighbours' states, so their weight in the filled states can be too high.", "These states are calculated without spin–orbit coupling, which would split Ba 5p and Te 5p.", "The remaining notes are on the crystal's structure and ground state.", "Without spin–orbit coupling, a narrow gap in r²SCAN+rVV10 of a compound of Sb, Te, Hg or Tl can be too wide as well as too narrow.", "With spin–orbit coupling a gap in r²SCAN+rVV10 is usually too narrow, so it needn't be nearer the real one than the gap without."], "values": {"filled_shells": {"Ba 5p": {"electrons_per_atom": 6.0, "centre_eV": -13.13, "lower_mark_eV": -13.3, "upper_mark_eV": -12.6}, "Y 4d": {"electrons_per_atom": 1.8, "centre_eV": null, "lower_mark_eV": null, "upper_mark_eV": -1.1}, "Te 5s": {"electrons_per_atom": 1.7, "centre_eV": -10.38, "lower_mark_eV": -10.9, "upper_mark_eV": -9.8}, "Te 5p": {"electrons_per_atom": 4.8, "centre_eV": -1.97, "lower_mark_eV": -3.3, "upper_mark_eV": -0.7}}, "shares_within_0.3_eV_of_the_valence_band_top_percent": {"Te 5p": 90, "Y 4d": 5, "Ba 5d": 3, "the rest": 2}, "shares_within_0.3_eV_of_the_conduction_band_bottom_percent": {"Y 4d": 74, "Ba 5d": 14, "Te 5p": 6, "Te 5s": 1, "the rest": 5}, "shares_of_the_highest_filled_state_percent": {"Te 5p": 95, "Ba 5d": 2, "Y 4d": 1, "the rest": 2}, "shares_of_the_lowest_empty_state_percent": {"Y 4d": 74, "Ba 5d": 17, "Te 5p": 3, "the rest": 5}}, "structure": {"cell": {"a": 4.476, "b": 14.545, "c": 15.217}, "sites": [["Ba", "4c", 0, 0.1104, 0.25], ["Y", "8f", 0, 0.3651, 0.0657], ["Te", "4a", 0, 0, 0], ["Te", "4c", 0, 0.4349, 0.25], ["Te", "8f", 0, 0.2694, 0.6141]], "relaxed_in": "r²SCAN+rVV10", "starting_structure": "a calculated one from the Alexandria database"}, "ground_state": {"method": "r²SCAN+rVV10", "program": "our DFT code", "energy_above_hull_meV_per_atom": 28, "magnetic_order": "none"}, "notes_on_the_results": {"notes": ["Part of Y 4d lies far down, among the s bands, which pull its lower mark down to −8.9 eV, and can pull its centre too, which comes out at −2.72 eV, so neither is given as a value.", "The highest energy at which Ba 5p holds most of the states is −12.95 eV, and the next band begins 1.65 eV above that.", "The remaining notes are on the crystal's structure and ground state.", "The crystal lies 28 meV per atom above another structure of this formula, a measured one (COD 1521658) in space group Pnma."]}, "run_times": {"this_property": ["Our DFT code, r²SCAN+rVV10 single point with density of states, 2 runs (14 atoms, 147 k-points, 676-point k-mesh for the density of states): 63 s to 1.9 min each on 16 vCPUs (AMD EPYC).", "Of these, the runs added for the analysis of the shells (methods run: r²SCAN+rVV10) used 31 vCPU-minutes.", "Of these, the runs added for the analysis of the band edges (methods run: r²SCAN+rVV10) used 17 vCPU-minutes.", "A calculation may also rest on runs that weren't added for it."]}}